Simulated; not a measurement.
{"formula": "MgTa2Ir3Sb3", "space_group": "Cc", "property": "point defect", "of": {"defect": "Ge on Sb's site", "site": ["Sb", "4a", 0.2508, 0.2468, 0.2578]}, "method": {"name": "HSE06 supercell at one k-point, with the atoms held where r²SCAN left them after a search in PBEsol, and corrected for its size", "program": "VASP 6.6.1, with our DFT code for the band gap and the permittivities, and pydefect 0.10.1 for the correction"}, "notes": ["Only the nearest neighbours are listed, so longer bonds may be left out."], "caution": "Some of these results are doubtful; see the notes after them.", "structure": {"cell": {"a": 7.608, "b": 13.17, "c": 7.614, "beta": 109.51}, "sites": [["Mg", "4a", 0, 0.0856, 0], ["Ta", "4a", 0.0027, 0.2517, 0.5052], ["Ta", "4a", 0.0048, 0.4168, 0.0051], ["Ir", "4a", 0.3644, 0.4065, 0.1145], ["Ir", "4a", 0.3721, 0.2402, 0.6373], ["Ir", "4a", 0.3969, 0.0833, 0.1368], ["Sb", "4a", 0.2417, 0.0774, 0.7565], ["Sb", "4a", 0.2508, 0.2468, 0.2578], ["Sb", "4a", 0.2662, 0.4198, 0.7488]], "relaxed_in": "r²SCAN", "starting_structure": "a calculated one from the Open Quantum Materials Database"}, "values": {"host_band_gap_eV": 1.52, "stable_charges": [0, -1], "transition_levels": [{"charges": "0/-1", "above_valence_band_eV": null, "below_conduction_band_eV": null}]}, "ground_state": {"method": "r²SCAN", "program": "our DFT code", "energy_above_hull_meV_per_atom": 0, "magnetic_order": "none"}, "notes_on_the_results": {"notes": ["Charges from +1 to −1 were calculated, in a supercell of 54 atoms whose images lie 9.8 Å apart. There, at one mean-value k-point, away from Γ, VASP relaxed ten defect structures with PBEsol, and then, with r²SCAN, the best at each charge that the defect held. A relaxation stops, often at its first step in the second functional, once it is predicted to gain under 4 meV more in the first or 8 meV in the second, and that gain is counted. One that runs out of steps may have up to 50 meV left. The size correction (after Kumagai and Oba) uses a static permittivity of 22 to 23 by axis. Of three sites it is on the one that is lowest at a charge of −1, by 0.02 and 0.07 eV in PBEsol. Its other charges were started only there, and on another site its levels may differ.", "VASP then ran HSE06 on two of the defect's structures and on the perfect cell, with the atoms held. Those are the states that were stable in r²SCAN or might become so, and the hybrid hasn't tested any other charge. The valence-band top is the perfect cell's highest level, moved by r²SCAN's step from its k-point to the true top, and the gap of 1.5 eV is HSE06's by our DFT code. These values leave out spin–orbit coupling, which narrows the ground state's gap by 0.10 eV.", "A carrier is widely spread in the hybrid. In so small a cell its exchange with itself and the size correction then make its level too deep, so that isn't settled. In our tests such acceptors came out 0.15 to 0.35 eV deeper than measured.", "As the Fermi level rises through the gap, the defect's charge goes from 0 to −1. (0/−1) isn't settled, and came out 0.14 eV above the valence-band top and 1.38 eV below the conduction-band bottom. No positive state was found to be stable in the gap.", "Counting from the valence-band top, the study from r²SCAN's energies, in the same gap, has (0/−1) shallow, about 0.04 eV from the valence-band top by a hydrogen-like model.", "At a charge of −1, it has 4 Ir at 2.59 to 2.70 Å, 2 Mg at 3.00 Å and 4 Ta at 3.03 to 3.09 Å, where Sb had 4 Ir at 2.64 to 2.72 Å, 2 Mg at 3.08 Å and 4 Ta at 3.08 to 3.14 Å. At a charge of 0, with one unpaired electron and 48% of the atoms' spin on three Ir and four Ta, it has 4 Ir at 2.59 to 2.70 Å, 2 Mg at 2.99 to 3.02 Å and 4 Ta at 3.04 to 3.09 Å, where Sb had 4 Ir at 2.64 to 2.72 Å, 2 Mg at 3.08 Å and 4 Ta at 3.08 to 3.14 Å.", "At a charge of 0 a carrier has a wide orbital, which in so small a cell gains up to 0.12 eV too much by exchange with itself, so it may be bound that much less.", "The remaining notes are on the crystal's structure and ground state.", "Without spin–orbit coupling, a narrow gap in r²SCAN of a compound of Sb, Te, Hg or Tl can be too wide as well as too narrow."], "on_the_method": {"known_error": "Only two deep acceptors' levels were checked, which were 0.06 and 0.13 eV deeper than measured."}}, "run_times": {"this_property": ["Our DFT code, r²SCAN single point (18 atoms, 3×3×3 k-mesh): 22 s on 4 vCPUs (Intel Xeon).", "Our DFT code, HSE06 single point with band energies (18 atoms, 36 k-points, bands at 2 k-points): 4.2 min on 16 vCPUs (Intel Xeon).", "Our DFT code, r²SCAN single point with band energies (18 atoms, 63 k-points, bands at 4 k-points): 38 s on 4 vCPUs (Intel Xeon).", "Our DFT code, r²SCAN DFPT Γ-point phonons, permittivity and Born charges with their ground state (18 atoms, 4×4×4 k-mesh, further k-points of its own for the field's response): 5.5 min on 16 vCPUs (Intel Xeon).", "pydefect, finite-size charge corrections, 10 runs: 1 to 3 s each on 4 vCPUs, summing to 21 s.", "Its runs, timed or not, include those on the perfect crystal, and the semilocal search for the defect's structures."]}}